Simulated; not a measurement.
{"formula": "Ca3V2O7", "space_group": "Cm", "property": "band gap", "method": {"name": "HSE06, without phonons or spin–orbit coupling", "program": "dft", "known_error": "In our tests on seven magnetic oxides of Ti or V, HSE06's gap was 0.9 to 2.2 eV wider than the measured one."}, "notes": ["Whether the gap is direct is judged in the zone of the magnetic cell, which is twice as large as the crystal's primitive cell and folds its bands.", "HSE06 can hold up moments and open a false gap in a compound that is really a metal, as many with one d electron or a mixed valence are.", "The remaining notes are on the crystal's structure and ground state.", "r²SCAN+U can choose the wrong magnetic order, or give one to a crystal that really has none.", "A U can give moments to a compound with one d electron that really has none, as it does the metal SrVO₃, and VO₂, whose ions really pair.", "With a U, an order of the d orbitals can distort a crystal far more than it really does."], "structure": {"cell": {"a": 5.411, "b": 18.909, "c": 5.419, "beta": 90.22}, "sites": [["Ca", "2a", 0, 0, 0], ["Ca", "2a", 0.4846, 0, 0.5001], ["Ca", "4b", 0.001, 0.1842, 0.9358], ["Ca", "4b", 0.4817, 0.1842, 0.4367], ["V", "4b", 0.4898, 0.4004, 0.4637], ["V", "4b", 0.4926, 0.0995, 0.9645], ["O", "2a", 0.5592, 0, 0.9596], ["O", "2a", 0.925, 0, 0.4532], ["O", "4b", 0.0535, 0.1968, 0.4839], ["O", "4b", 0.211, 0.389, 0.6861], ["O", "4b", 0.2121, 0.0846, 0.7478], ["O", "4b", 0.2722, 0.0849, 0.2475], ["O", "4b", 0.2738, 0.3897, 0.1859], ["O", "4b", 0.4316, 0.1967, 0.9781]], "relaxed_in": "r²SCAN+U (U = 1 eV on V)", "starting_structure": "a calculated one from the Materials Project"}, "values": {"band_gap_eV": 2.07, "gap_type": "indirect, but nearly direct", "least_direct_gap_eV": 2.08, "sizes_of_the_largest_moments_within_atomic_spheres_μB": {"V": 0.77}}, "ground_state": {"method": "r²SCAN+U", "program": "dft", "energy_above_hull_meV_per_atom": 13, "band_gap_eV": 0.61, "magnetic_order": "antiferromagnetic"}, "notes_on_the_results": {"notes": ["The remaining notes are on the crystal's structure and ground state.", "The crystal's structure is within 0.1 Å of space group Cmc2_1.", "The crystal's relaxation began in space group Cmc2_1 with 24 atoms in the primitive cell, and didn't keep that symmetry."]}, "run_times": {"this_property": ["HSE06 single point (48 atoms, 18 k-points, spin-polarised): 46 min on 32 vCPUs (Intel Xeon)."]}}